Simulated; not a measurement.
{"formula": "CaMg3In7", "space_group": "Cmcm", "property": "relaxed structure and formation energy", "method": {"name": "r²SCAN", "program": "dft", "known_error": "On alloys and other crystals with few anions or none in our tests, it missed measured formation enthalpies by 0.05 eV per atom and volumes by 1.5% on average. Its competing phases and elements may have used any of our builds. Put on one zero, their energies agreed within 0.13 meV per atom in nine of ten, but about one magnetic run in fifty ended in another state."}, "notes": ["A learned potential took the relaxation's first steps, and DFT finished it. No distortion of lower symmetry was looked for, except any that an order of spins or orbitals brings, so the crystal may be unstable against one.", "The hull is built from a list of measured and predicted phases of these elements, in the same method. Most of those were relaxed by a learned potential and then loosely by DFT, which in a few left the potential's cell as it was.", "The states at the Fermi level are averaged over about 0.1 eV.", "A label such as Mg1 counts that element's sites, in the structure's order.", "The formation energy is relative to fcc Ca, hcp Mg and tetragonal In.", "Our list of phases has no other structure of this formula, so none was compared."], "values": {"formation_energy_eV_per_atom": -0.161, "energy_above_hull_meV_per_atom": 84, "cohesive_energy_eV_per_atom": 2.34, "band_gap_eV": 0.0, "states_at_fermi_level_per_eV_per_atom": 0.36, "unenhanced_sommerfeld_coefficient_mJ_per_K2_per_mol_of_atoms": 0.84, "density_g_per_cm3": 5.55, "volume_Å3_per_atom": 24.95, "magnetic_order": "none", "dimensions_of_bonding": 3, "is_polar": false, "nearest_neighbours_Å": {"Mg–In": 2.99, "In–In": 3.07, "Ca–In": 3.29}, "neighbours": {"Ca": "8 In (4 at 3.29 and 4 at 3.30 Å), 2 Ca at 3.35 Å and 3 Mg (2 at 3.46 and 1 at 3.53 Å)", "Mg1": "9 In (4 at 3.12, 4 at 3.13 and 1 at 3.31 Å), 2 Mg at 3.35 Å and 1 Ca at 3.53 Å [cuboctahedron]", "Mg2": "7 In at 2.99 to 3.22 Å, 2 Mg at 3.35 Å and 1 Ca at 3.46 Å", "In1": "8 In (2 at 3.18, 4 at 3.29 and 2 at 3.35 Å) and 1 Mg at 3.31 Å", "In2": "3 Mg (2 at 3.12 and 1 at 3.18 Å) and 7 In (3 at 3.12, 2 at 3.29 and 2 at 3.35 Å)", "In3": "5 In (3 at 3.12 and 2 at 3.35 Å), 4 Mg (2 at 3.13 and 2 at 3.15 Å) and 2 Ca at 3.29 Å", "In4": "4 Mg (2 at 2.99 and 2 at 3.22 Å), 4 In (1 at 3.07, 1 at 3.18 and 2 at 3.35 Å) and 2 Ca at 3.30 Å"}, "lowest_mixture_of_other_formulas": [{"formula": "Mg3In4", "space_group": "Cmmm", "share_of_atoms": 0.455, "formation_energy_eV_per_atom": -0.123, "structure_is_by_analogy": true}, {"formula": "CaIn2", "space_group": "P6_3/mmc", "share_of_atoms": 0.273, "formation_energy_eV_per_atom": -0.594, "structure_is_from": "the Materials Project"}, {"formula": "Mg2In5", "space_group": "P4/mbm", "share_of_atoms": 0.273, "formation_energy_eV_per_atom": -0.096, "structure_is_by_analogy": true}], "energy_above_that_mixture_meV_per_atom": 84}, "structure": {"cell": {"a": 3.355, "b": 24.052, "c": 13.603}, "sites": [["Ca", "4c", 0, 0.0925, 0.25], ["Mg", "4c", 0, 0.2394, 0.25], ["Mg", "8f", 0, 0.0761, 0.5024], ["In", "4c", 0, 0.3772, 0.25], ["In", "8f", 0, 0.1985, 0.591], ["In", "8f", 0, 0.3281, 0.5968], ["In", "8f", 0, 0.4932, 0.1373]], "relaxed_in": "r²SCAN", "before_relaxation": {"source": "a calculated one from the Alexandria database", "space_group": "Cmcm", "cell": {"a": 3.477, "b": 24.471, "c": 13.3}, "sites": [["Ca", "4c", 0, 0.0933, 0.25], ["Mg", "4c", 0, 0.2373, 0.25], ["Mg", "8f", 0, 0.082, 0.518], ["In", "4c", 0, 0.379, 0.25], ["In", "8f", 0, 0.2019, 0.5916], ["In", "8f", 0, 0.3295, 0.5975], ["In", "8f", 0, 0.4994, 0.1289]]}}, "notes_on_the_results": {"notes": ["No moments survive from a start with parallel spins."]}, "run_times": {"relaxation_and_ground_state": ["The learned potential PET-MAD, first guess at the structure, which DFT may not use (22 atoms): 19 s on 4 vCPUs (AMD EPYC).", "r²SCAN single point, 4 runs (22 atoms): from 19 s (135 k-points, light settings) to 41 s (135 k-points, spin-polarised, light settings) on 16 vCPUs (Intel Xeon), summing to 1.9 min.", "r²SCAN relaxation (22 atoms, 135 k-points, 6 steps): 44 s on 16 vCPUs (Intel Xeon).", "r²SCAN single point with band energies (22 atoms, 135 k-points, bands at 121 k-points): 63 s on 16 vCPUs (Intel Xeon).", "Together these used 61 vCPU-minutes."]}}